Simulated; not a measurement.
{"formula": "Rb3Bi2Br9", "space_group": "P2_1/c", "property": "band gap", "method": {"name": "HSE06, without phonons or spin–orbit coupling, but for the values that name the coupling", "program": "dft", "known_error": "In our tests on 56 compounds of Tl, Pb or Bi, HSE06 without spin–orbit coupling missed the measured gap by 0.5 eV on average, and was usually too wide."}, "notes": ["The change that spin–orbit coupling makes to the gap is from HSE06 made self-consistent with it.", "HSE06's band edges weren't searched for again with the coupling, so its gap with that may really be narrower.", "In our tests on 16 gaps under 4 eV, HSE06 with the coupling was 0.2 eV narrower than measured on average, and it can be 1 eV narrower in an ionic crystal."], "caution": "The crystal's structure or ground state is in some doubt; see the notes after the results.", "structure": {"cell": {"a": 18.994, "b": 8.114, "c": 13.263, "beta": 91.36}, "sites": [["Rb", "4e", 0.0642, 0.0903, 0.31], ["Rb", "4e", 0.2607, 0.564, 0.4886], ["Rb", "4e", 0.4204, 0.078, 0.6537], ["Bi", "4e", 0.1583, 0.5142, 0.1565], ["Bi", "4e", 0.34, 0.0036, 0.323], ["Br", "4e", 0.0512, 0.1829, 0.5821], ["Br", "4e", 0.0928, 0.6915, 0.6172], ["Br", "4e", 0.1052, -0.0016, 0.8474], ["Br", "4e", 0.2112, 0.5281, 0.9465], ["Br", "4e", 0.2475, 0.2065, 0.185], ["Br", "4e", 0.2898, 0.6903, 0.2237], ["Br", "4e", 0.3899, 0.2146, 0.9149], ["Br", "4e", 0.4166, 0.6958, 0.9535], ["Br", "4e", 0.4415, 0.0031, 0.1794]], "relaxed_in": "r²SCAN+rVV10", "starting_structure": "a calculated one from the Materials Project"}, "values": {"band_gap_eV": 3.56, "gap_type": "direct", "valence_top_at": "Γ", "conduction_bottom_at": "Γ", "least_direct_gap_eV": 3.56, "band_gap_with_spin_orbit_eV": 2.6, "least_direct_gap_with_spin_orbit_eV": 2.6}, "measured": ["Measured on Rb3Bi2Br9 (orthorhombic, Pnma): band gap 2.62 eV."], "ground_state": {"method": "r²SCAN+rVV10", "program": "dft", "energy_above_hull_meV_per_atom": 0, "band_gap_eV": 3.15, "band_gap_with_spin_orbit_eV": 2.23, "magnetic_order": "none"}, "notes_on_the_results": {"notes": ["The remaining notes are on the crystal's structure and ground state.", "Learned potentials relaxed some other structures of this formula and put them higher, and DFT didn't calculate them, so one may still be lower.", "The ground state's band edges weren't searched for again with spin–orbit coupling, so its gap with that may be too wide."]}, "run_times": {"this_property": ["HSE06 single point with band energies (56 atoms, 4 k-points, bands at 1 k-point): 66 s on 32 vCPUs (Intel Xeon).", "HSE06 single point (56 atoms, 4 k-points): 56 s on 32 vCPUs (Intel Xeon).", "HSE06+SOC single point (56 atoms, 4 k-points): 4.9 min on 32 vCPUs (Intel Xeon).", "Together these used 3.7 vCPU-hours."]}}